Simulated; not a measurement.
{"formula": "Ba2BiCuO6", "space_group": "I4/mmm", "property": "Bader charges", "method": {"name": "r²SCAN, with Bader's analysis of the density", "program": "our DFT code", "known_error": "In our tests on over 100 crystals, our DFT code's and VASP's mean charges of an element differed by 0.01 e in the median, and by about 0.3 e at most, in perchlorates, where our DFT code's match a calculation with all the electrons."}, "notes": ["A Bader charge is not an oxidation state: in a salt it's usually smaller, and in an alloy it also counts how the atoms share the space.", "Our own script averages the atoms' charges, and gives any maximum of the density on a bond between two like atoms of a non-metal or metalloid to those atoms.", "Electrons between the atoms, as in an electride, count as an atom's unless the density has a maximum there.", "The values leave out spin–orbit coupling."], "caution": "The crystal's structure or ground state is in some doubt; see the notes after the results.", "values": {"mean_charges_e": {"Ba": 1.6, "Bi": 2.5, "Cu": 1.37, "O": -1.18}, "mean_basin_volumes_Å3": {"Ba": 22.0, "Bi": 12.2, "Cu": 8.2, "O": 12.9}}, "structure": {"cell": {"a": 5.698, "c": 8.749}, "sites": [["Ba", "4d", 0, 0.5, 0.25], ["Bi", "2a", 0, 0, 0], ["Cu", "2b", 0, 0, 0.5], ["O", "4e", 0, 0, 0.2316], ["O", "8h", 0.2666, 0.2666, 0]], "relaxed_in": "r²SCAN", "starting_structure": "a calculated one from the Alexandria database"}, "ground_state": {"method": "r²SCAN", "program": "our DFT code", "energy_above_hull_meV_per_atom": 44, "magnetic_order": "none"}, "notes_on_the_results": {"notes": ["The remaining notes are on the crystal's structure and ground state.", "The crystal's relaxation began in space group C2/m with 10 atoms in the primitive cell, and ended within 0.03 Å of the higher symmetry of space group I4/mmm.", "The ground state's bands, in r²SCAN, touch or overlap only slightly, and that functional can close a real gap."]}, "run_times": {"this_property": ["Our DFT code, r²SCAN single point with Bader charges (10 atoms, 576 k-points): 12 s on 16 vCPUs (AMD EPYC)."]}}